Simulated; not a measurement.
{"formula": "Pt5Al3", "space_group": "Pbam", "property": "vacancy", "of": {"defect": "Pt vacancy", "site": ["Pt", "2a", 0, 0, 0], "charge": 0}, "method": {"name": "r²SCAN supercell, relaxed in a fixed cell", "program": "dft", "known_error": "In 25 pure metals the vacancy's energy was 0.3 eV from the measured one on average and up to 1.1 eV off; no alloy or metallic compound was checked, and of magnetic compounds only two oxides, whose O vacancies were 0.3 and 0.9 eV too high."}, "notes": ["It is in a supercell of 64 atoms that repeats every 9.6 Å.", "In the compound the chemical potential of Pt is at most its element's, and wherever it is lower, the vacancy costs less by as much.", "An element's sites are numbered in the order in which the structure lists them.", "The values leave out spin–orbit coupling."], "values": {"formation_energy_with_its_atom_put_in_its_element_eV": 1.41, "the_same_with_no_atom_moved_eV": 1.62, "element_as": "fcc Pt (space group Fm-3m)", "change_of_net_moment_muB": 0.0}, "structure": {"cell": {"a": 5.423, "b": 10.798, "c": 3.97}, "sites": [["Pt", "2a", 0, 0, 0], ["Pt", "4g", 0.0692, 0.2686, 0], ["Pt", "4h", 0.2077, 0.6073, 0.5], ["Al", "2c", 0, 0.5, 0], ["Al", "4h", 0.1834, 0.8606, 0.5]], "relaxed_in": "r²SCAN", "starting_structure": "a calculated one from the Materials Project"}, "ground_state": {"method": "r²SCAN", "program": "dft", "energy_above_hull_meV_per_atom": 0, "magnetic_order": "none"}, "notes_on_the_results": {"notes": ["Of the sites that DFT relaxed, the cheapest is Pt1.", "Relaxing moves the nearest atoms: 6 Al by 0.08 Å inwards on average; 6 Pt by 0.03 Å inwards on average.", "A learned potential (PET-OMat) gave DFT its first guesses, and found no other low minimum by pushing the atoms around this vacancy. Also relaxed: Pt2, 0.02 eV higher (its largest move is Pt's 0.13 Å); Pt3, 0.34 eV higher (its largest move is Al's 0.19 Å)."]}, "run_times": {"this_property": ["The learned potential PET-OMat, relaxations of a supercell with a vacancy (63 atoms, 3 defect positions): 39 s on 16 vCPUs (AMD EPYC).", "r²SCAN relaxation in a fixed cell, 4 runs (16 k-points): from 81 s (64 atoms, 4 steps) to 5.2 min (63 atoms, 5 steps) on 16 vCPUs, summing to 12 min.", "r²SCAN single point, 12 runs: from 11 s (16 atoms, 720 k-points) to 7.6 min (63 atoms, 180 k-points) on 16 vCPUs, summing to 29 min.", "r²SCAN single point (16 atoms, 64 k-points): 8 s on 4 vCPUs (Intel Xeon).", "Together these used 11 vCPU-hours.", "Its runs, timed or not, include those on the perfect crystal, but not any shared ones behind its element's energy."]}}